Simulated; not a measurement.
{"formula": "NiPd3", "space_group": "Cmcm", "property": "magnetic moments under pressure", "method": {"name": "r²SCAN, from cells of slightly less and more volume with the shape and atoms relaxed, at 0 K", "program": "dft", "known_error": "In our tests of r²SCAN on three strongly magnetic metals, the net moment's fall with pressure was within 12% of the measured one in two of them, but three times too small in YFe₂, and in 29 crystals whose d ln m/d ln V was 1 or more, another meta-GGA found no magnetic order in half, and typically differed by a factor of two in the rest."}, "notes": ["The remaining notes are on the crystal's structure and ground state.", "r²SCAN can give a metal moments that are too large, or that the real one lacks, and can choose the wrong order."], "caution": "Some of these results are doubtful; see the notes after them.", "values": {"log_moment_slope_with_log_volume": 0.22, "hydrostatic_bulk_modulus_GPa": 176}, "structure": {"cell": {"a": 7.533, "b": 7.823, "c": 3.832}, "sites": [["Ni", "4c", 0, 0.1268, 0.25], ["Pd", "4c", 0, 0.6244, 0.25], ["Pd", "8g", 0.238, 0.877, 0.25]], "relaxed_in": "r²SCAN", "starting_structure": "a calculated one from the Alexandria database"}, "ground_state": {"method": "r²SCAN", "program": "dft", "energy_above_hull_meV_per_atom": 32, "magnetic_order": "ferromagnetic"}, "notes_on_the_results": {"notes": ["With 2% less and more volume (steps of 0.02 in ln V), and the shape and atoms relaxed, in the same magnetic order, the pressure changes by +3.70 and −3.34 GPa, which is a bulk modulus of 176 GPa. Each 1% of volume changes a by 0.29%, b by 0.36% and c by 0.35%.", "The integral of the spin density's size, which is 0.55 μB per atom, changes by −0.45% when squeezed and by +0.43% when stretched, so d ln m/d ln V is 0.22. The net moment changes by −0.011 and +0.011 μB per formula unit.", "Its elastic constants didn't settle whether the structure is mechanically stable, and these results are for it with its symmetry kept.", "The remaining notes are on the crystal's structure and ground state.", "The crystal lies 32 meV per atom above another structure of this formula, one built by analogy with a form of NiPdPt₂, in space group P4/mmm.", "A distortion to a lower symmetry shifts atoms by up to 0.02 Å, which is averaged out in the structure that is given."]}, "run_times": {"this_property": ["r²SCAN relaxation in a fixed cell, 6 runs (32 atoms, 200 k-points, spin-polarised): from 2.4 min (1 step) to 7.3 min (4 steps) on 16 vCPUs (Intel Xeon), summing to 29 min."]}}